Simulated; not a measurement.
{"formula": "Ca3ZrTa3N8", "space_group": "R-3m", "property": "electric field gradients and quadrupole couplings", "method": {"name": "r²SCAN", "program": "dft", "known_error": "In our tests on 74 crystals, 83 quadrupole couplings of various elements lay typically 10% from the measured ones, and within 25% four times in five, though small ones can be far off."}, "notes": ["The gradients are for atoms at rest. Vzz is the tensor's principal value of largest size. A coupling is the size of eQVzz/h, for the isotope's tabulated quadrupole moment Q (Stone, IAEA, INDC(NDS)-0833, 2021). A site's number counts its element's sites in the structure's order.", "Spin–orbit coupling is left out, which can move the gradients at and beside Ta. In our tests it moved some heavy elements' by next to nothing, and Bi's in Bi₂Se₃ by over half."], "caution": "Some of these results are doubtful; see the notes after them.", "structure": {"cell": {"a": 6.319, "c": 16.807}, "sites": [["Ca", "9d", 0.5, 0, 0.5], ["Zr", "3a", 0, 0, 0], ["Ta", "9e", 0.5, 0, 0], ["N", "6c", 0, 0, 0.2623], ["N", "18h", 0.1621, 0.8379, 0.6001]], "relaxed_in": "r²SCAN", "starting_structure": "a calculated one from the Alexandria database"}, "values": {"sites": {"Ca": {"Vzz_1e21_V_per_m2": -2.97, "asymmetry": 0.27, "isotope": "43Ca", "quadrupole_coupling_size_MHz": 2.93, "highest_NQR_line_MHz": 0.623}, "Zr": {"Vzz_1e21_V_per_m2": 3.39, "asymmetry": 0.0, "isotope": "91Zr", "quadrupole_coupling_size_MHz": 14.4, "highest_NQR_line_MHz": 4.33}, "Ta": {"Vzz_1e21_V_per_m2": 16.8, "asymmetry": 0.14, "isotope": "181Ta", "quadrupole_coupling_size_MHz": 1285, "highest_NQR_line_MHz": 275}, "N1": {"Vzz_1e21_V_per_m2": -0.33, "asymmetry": 0.0, "Vzz_axis": "along c", "isotope": "14N", "quadrupole_coupling_size_MHz": 0.161, "highest_NQR_line_MHz": 0.121}, "N2": {"Vzz_1e21_V_per_m2": -1.31, "asymmetry": 0.3, "Vzz_axis": "towards a neighbouring Zr", "isotope": "14N", "quadrupole_coupling_size_MHz": 0.649, "highest_NQR_line_MHz": 0.536}}}, "ground_state": {"method": "r²SCAN", "program": "dft", "energy_above_hull_meV_per_atom": 64, "magnetic_order": "none"}, "notes_on_the_results": {"notes": ["At N1, a coarser mesh of k-points changes the gradient by 7%.", "By Löwdin's projections, N1's p orbital along the axis of Vzz holds 1.43 electrons, and the two across it 1.43 each on average; N2's p orbital along the axis of Vzz holds 1.43 electrons, and the two across it 1.41 each on average. These counts move charge from anions to cations, so they compare only between sites with like neighbours, and to about 0.03 electron. In our tests an imbalance of under 0.2 electron followed the gradient poorly.", "At Ca, Zr and Ta, a coarser mesh of k-points may change the gradient by up to a quarter, or by 0.04 × 10²¹ V/m² where it is small."]}, "run_times": {"this_property": ["r²SCAN single point with electric field gradients (15 atoms, 1,024 k-points): 10 s on 16 vCPUs (AMD EPYC).", "r²SCAN single point with electric field gradients (15 atoms, 448 k-points): 18 s on 4 vCPUs (AMD EPYC).", "r²SCAN single point (15 atoms, 448 k-points): 24 s on 4 vCPUs (AMD EPYC).", "Together these used 5.5 vCPU-minutes."]}}